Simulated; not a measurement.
{"title": "First ligand exchange, on β-Si₃N₄(0001) with 6.0 NH₂ and 6.0 NH per nm²: VCl₄ binds at N–H and loses Cl as HCl", "sort": "first ligand exchange", "process": "Steps of this sort occur in a precursor's half-cycle of atomic layer deposition. These molecules and this surface are one of many combinations that were calculated for comparison, and need not be a working process.", "equation": "N–H* + VCl₄ → N–VCl₃* + HCl", "notation": "A star marks what is bound to the surface.", "surface": "β-Si₃N₄(0001) with 6.0 NH₂ and 6.0 NH per nm²", "molecules": ["VCl₄, vanadium tetrachloride", "HCl, hydrogen chloride"], "series": [{"series": "on several surfaces: VCl₄ binds at X–H and loses Cl as HCl", "what_changes": "the surface", "here": "β-Si₃N₄(0001) with 6.0 NH₂ and 6.0 NH per nm²"}, {"series": "on β-Si₃N₄(0001) with 6.0 NH₂ and 6.0 NH per nm²: MCl₄ binds at N–H and loses Cl as HCl", "what_changes": "the central atom M", "here": "V"}, {"series": "on β-Si₃N₄(0001) with 6.0 NH₂ and 6.0 NH per nm²: VL₄ binds at N–H and loses L as HL", "what_changes": "the ligand L", "here": "Cl"}, {"series": "on β-Si₃N₄(0001) with 6.0 NH₂ and 6.0 NH per nm²: a precursor of V binds at N–H and loses Cl as HCl", "what_changes": "the rest of the precursor", "here": "VCl₄"}], "method": {"slab": "The slab was cut from the bulk crystal, with five atomic planes. Its lowest layers are held at the bulk's places, and their cut bonds are capped with H. Its top was annealed with the learned potential PET-MAD-S 1.6, and r²SCAN+rVV10 then chose among several forms. The cell has r²SCAN+rVV10's own lattice constants. The crystal's own narrow channels run straight through the slab, to its held back. For this record DFT relaxed all but the 60 held atoms of the slab's 159 (Si₄₅N₆₉H₄₅), in a periodic cell of 13.16 by 13.16 Å at 120° (1.50 nm²) that is 25 Å high.", "dft": "Plane-wave PAW DFT in our DFT code, with a cutoff of 510 eV (around which the plane waves fade out), the Γ point alone, Gaussian smearing of 0.01 eV and a dipole correction. Each gas is one molecule in a box, at the same cutoff. Structures were converged on r²SCAN+rVV10's own forces, to 0.03 eV/Å unless a doubt says otherwise, by our optimiser, in which a learned potential only chooses the next point. Each energy is then a single point with a search for lower electronic states, magnetic ones included. The values in HSE06-D3(BJ), rev-vdW-DF2 and RPBE are such single points on r²SCAN+rVV10's structures, and not those methods' own minima or saddles. RPBE has no dispersion term, so can put a state that dispersion binds, as it does a large adsorbed molecule, far too high.", "search": "Paths were searched with the potential PET-MAD (PET-MAD-S 1.6, learned from r²SCAN without spin), with D3(BJ) added. From 26 choices of reacting atoms it relaxed 236 poses with the bonds half made, tried to climb from 38 of them to saddles, and drove the bonds from 20 other starts, and found 40 paths, repeats included. The choices were of these sorts: at an NH₂ bonded to one Si, with that group's own hydrogen; at an NH₂ bonded to one Si, with the proton brought to an NH bonded to two Si; at an NH₂ bonded to one Si, with the proton brought to an NH₂ bonded to one Si; at an NH bonded to two Si, with that group's own hydrogen; at an NH bonded to two Si, with the proton brought to an NH₂ bonded to one Si; at an NH bonded to two Si, with the proton brought to an NH bonded to two Si; at an NH bonded to two Si, with that group's own hydrogen, from a start that also touches an NH₂ bonded to one Si; at an NH₂ bonded to one Si, with that group's own hydrogen, from a start that also touches an NH bonded to two Si; and 1 more. A second learned potential made 159 further searches for saddles and relaxed 200 poses of the adsorbed gas. 10 of the lowest paths were then tried in DFT. The record gives one that runs downhill from the gas if there is one, and otherwise the lowest, preferring those without side reactions. Each saddle has a negative curvature in DFT, and was followed down on both sides. A lower path, or another reaction altogether, may exist. Any barrier between the gas and the path's start wasn't searched for in DFT.", "clusters": "A value “on a cluster” is the slab's in HSE06-D3(BJ), plus the named method's less HSE06-D3(BJ)'s on H10Cl4N2Si2V, which is cut from each structure around the reacting atoms, with H on its 6 cut bonds. A gas is its own cluster. Those runs are our DFT code's, all-electron and scalar-relativistic, with the functionals in x2c-TZVPPall with added diffuse functions, and with no counterpoise correction. CCSD(T) is on restricted Hartree–Fock orbitals, with a frozen core and frozen natural orbitals, in x2c-TZVPPall, and MP2 adds the step to x2c-QZVPPall with diffuse functions, without extrapolating. Whatever the cluster leaves out, such as most of a molecule's binding by dispersion, stays the hybrid's. As a test of the cut, the change from r²SCAN+rVV10 to HSE06-D3(BJ) in the barrier differs by 0.00 eV between cluster and slab, or 0% of that value.", "zero_point_terms": "They are harmonic, from the vibrations of 9 atoms at and around the reacting bonds, with all the others held. Each is for r²SCAN+rVV10's own states, and needn't suit a method whose value is between others. ", "warnings": "The optimiser's points go through the program's interface for dynamics, which can warn of a trajectory's energy whenever the search jumps to an unrelated structure. A real change of electronic state at a given structure shows against its single point, and is then listed as a doubt."}, "known_errors": ["This sort of step missed our check against measurements. Against 4 measured apparent activation energies, of silanes with silica's OH and of water with Al–CH₃, with zero-point terms added, r²SCAN+rVV10 was off by 0.27 eV on average (31% of their mean size), and too low in 2. On the same structures the error was 0.26 eV (30%) in HSE06-D3(BJ), 0.28 eV (33%) in rev-vdW-DF2, 0.48 eV (56%) in RPBE. Of 5 differences over 0.3 eV between those cases, r²SCAN+rVV10 had the right sign in 3, and was off by 0.45 eV (55%) on average. One reference was measured in supercritical CO₂, and one is our slope through two measured rates. No barrier of a metal precursor, or on a nitride, was checked. As a rough test of energies, one molecule's ligand exchanges in r²SCAN+rVV10 released this share of a whole cycle's measured heat, which includes the film's condensation: 72% for Al₂O₃.", "In 97 random steps of this kind, searched with one potential, a second search with twice the tries found a path more than 0.1 eV lower, or one with no barrier, in 16, where barriers averaged 0.9 eV. Three slower ones hadn't ended, and neither search can find a mechanism that wasn't among its routes.", "On our structures, mostly of non-metals, VASP's single points repeated 133 of r²SCAN+rVV10's barriers to 0.008 eV on average (1% of their mean size), and 159 reaction energies to 0.012 eV (1%). A finer k-mesh moved such values by under 0.01 eV on average (under 1%), and by 0.17 eV at most.", "Energies are electronic ones, extrapolated to no smearing, with no zero-point, thermal or entropy terms and no spin–orbit coupling. They hold for this slab and coverage, and the slab's size wasn't varied for this case."], "doubts": ["Some of these results are doubtful; see the notes after them."], "reacting_bonds": {"site_and_mechanism": "at an NH₂ bonded to one Si, with that group's own hydrogen", "bonds_to_form": ["V160–N134"], "bonds_to_break": ["N134–H137", "V160–Cl161"], "pairs_that_the_search_drew_together": ["H137–Cl161"]}, "outcome": "One saddle was found on the path.", "values": [{"quantity": "barrier", "definition": "The energy of the saddle less that of the adsorbed complex. The path itself starts 0.04 eV above the latter, and no barrier between those two was calculated.", "eV": {"r²SCAN+rVV10": 1.02, "CCSD(T) on a cluster": 1.1, "HSE06-D3(BJ)": 1.03, "rev-vdW-DF2": 0.95, "RPBE": 1.06, "ωB97M-V on a cluster": 1.11}, "agreement": "The slab's 3 methods with dispersion span 0.08 eV, or 8% of r²SCAN+rVV10's value.", "zero_point_term_to_add_eV": {"r²SCAN+rVV10": -0.2}}, {"quantity": "saddle's energy from the gas", "definition": "The energy of the saddle less that of the reactants apart. It's negative where the saddle lies below the gas's level.", "eV": {"r²SCAN+rVV10": 0.01, "CCSD(T) on a cluster": null, "HSE06-D3(BJ)": -0.13, "rev-vdW-DF2": 0.14, "RPBE": 1.31, "ωB97M-V on a cluster": -0.02}, "agreement": "The slab's 3 methods with dispersion disagree on the sign, and span 0.27 eV.", "zero_point_term_to_add_eV": {"r²SCAN+rVV10": -0.15}}, {"quantity": "reverse barrier, with further reactions", "definition": "The energy of the saddle less that of the path's end. It isn't that of the equation as written, since other bonds have changed too (in the path's end, H137–N153 formed).", "eV": {"r²SCAN+rVV10": 1.12, "CCSD(T) on a cluster": 1.23, "HSE06-D3(BJ)": 1.28, "rev-vdW-DF2": 1.12, "RPBE": 1.23, "ωB97M-V on a cluster": 1.28}, "agreement": "The slab's 3 methods with dispersion span 0.16 eV, or 14% of r²SCAN+rVV10's value.", "zero_point_term_to_add_eV": {"r²SCAN+rVV10": -0.13}}, {"quantity": "largest rise", "definition": "Each method's own largest rise from one state to a later one, between the reactants and the products, among the states that it calculated. In r²SCAN+rVV10 it's from the adsorbed complex to the saddle.", "eV": {"r²SCAN+rVV10": 1.02, "CCSD(T) on a cluster": 1.1, "HSE06-D3(BJ)": 1.03, "rev-vdW-DF2": 0.95, "RPBE": 1.31, "ωB97M-V on a cluster": 1.11}, "agreement": "The slab's 3 methods with dispersion span 0.08 eV, or 8% of r²SCAN+rVV10's value.", "zero_point_term_to_add_eV": {"r²SCAN+rVV10": -0.2}}, {"quantity": "adsorption energy", "definition": "The energy of the adsorbed complex less that of the reactants apart. It's negative where the gas binds, before it reacts. Only places near the reacting sites were searched.", "eV": {"r²SCAN+rVV10": -1.01, "CCSD(T) on a cluster": null, "HSE06-D3(BJ)": -1.16, "rev-vdW-DF2": -0.81, "RPBE": 0.25, "ωB97M-V on a cluster": -1.13}, "agreement": "The slab's 3 methods with dispersion agree on the sign, and span 0.35 eV, or 35% of r²SCAN+rVV10's value. RPBE, without dispersion, has the opposite sign to r²SCAN+rVV10.", "zero_point_term_to_add_eV": {"r²SCAN+rVV10": 0.05}}, {"quantity": "reaction energy", "definition": "The energy of the products apart less that of the reactants apart. It's negative where the step releases energy. The surface after was relaxed from this path's end, and may not be in its lowest form.", "eV": {"r²SCAN+rVV10": -0.27, "CCSD(T) on a cluster": null, "HSE06-D3(BJ)": -0.52, "rev-vdW-DF2": -0.22, "RPBE": 0.36, "ωB97M-V on a cluster": -0.53}, "agreement": "The slab's 3 methods with dispersion agree on the sign, and span 0.30 eV, or 111% of r²SCAN+rVV10's value. RPBE, without dispersion, has the opposite sign to r²SCAN+rVV10.", "zero_point_term_to_add_eV": {"r²SCAN+rVV10": -0.17}}, {"quantity": "reaction energy before anything leaves, with further reactions", "definition": "The energy of the path's end less that of the reactants apart. At the path's end the acid is a salt, with its proton on N153, 1.9 Å from the halide. It isn't that of the equation as written, since other bonds have changed too (in the path's end, H137–N153 formed).", "eV": {"r²SCAN+rVV10": -1.11, "CCSD(T) on a cluster": null, "HSE06-D3(BJ)": -1.4, "rev-vdW-DF2": -0.99, "RPBE": 0.08, "ωB97M-V on a cluster": -1.29}, "agreement": "The slab's 3 methods with dispersion agree on the sign, and span 0.41 eV, or 37% of r²SCAN+rVV10's value. RPBE, without dispersion, has the opposite sign to r²SCAN+rVV10.", "zero_point_term_to_add_eV": {"r²SCAN+rVV10": -0.02}}, {"quantity": "desorption energy of what leaves, with further reactions", "definition": "The energy of the products apart less that of the path's end. It includes the surface's relaxation afterwards, and no barrier to it was searched for. At the path's end the acid is a salt, with its proton on N153, 1.9 Å from the halide. It isn't that of the equation as written, since other bonds have changed too (in the path's end, H137–N153 formed).", "eV": {"r²SCAN+rVV10": 0.84, "CCSD(T) on a cluster": 0.71, "HSE06-D3(BJ)": 0.89, "rev-vdW-DF2": 0.77, "RPBE": 0.28, "ωB97M-V on a cluster": 0.76}, "agreement": "The slab's 3 methods with dispersion agree on the sign, and span 0.12 eV, or 14% of r²SCAN+rVV10's value. RPBE, without dispersion, has the same sign as r²SCAN+rVV10.", "zero_point_term_to_add_eV": {"r²SCAN+rVV10": -0.15}}], "rate_constants": {"about": "log₁₀ of rates in s⁻¹ over one saddle at one site, by harmonic transition-state theory. Each takes its method's energies, and r²SCAN+rVV10's quantum vibrations of the atoms that the zero-point terms cover, with those under 50 cm⁻¹ raised to that. The spread is that of the methods with dispersion. It isn't the whole error, since tunnelling, other paths, anharmonic motion and the other atoms' entropy are left out. None is given where a barrier is too low for the theory, or from a molecule that the method binds by under 3kT. They haven't been checked against measurements, and aren't rates of growth or etching.", "tables": [{"of": "From the gas over the saddle. It's for a free site and an ideal gas at 1 Torr, and holds while adsorbed molecules mostly desorb again. None is given where they would mostly fill the site.", "rates": [{"celsius": 100, "log10_per_second": {"r²SCAN+rVV10": 1.6, "HSE06-D3(BJ)": null, "rev-vdW-DF2": -0.1, "RPBE": -16.0, "ωB97M-V on a cluster": null}}, {"celsius": 200, "log10_per_second": {"r²SCAN+rVV10": 1.4, "HSE06-D3(BJ)": 2.8, "rev-vdW-DF2": 0.0, "RPBE": -12.5, "ωB97M-V on a cluster": 1.6}, "spread_in_decades": 2.8}, {"celsius": 300, "log10_per_second": {"r²SCAN+rVV10": 1.2, "HSE06-D3(BJ)": 2.4, "rev-vdW-DF2": 0.1, "RPBE": -10.3, "ωB97M-V on a cluster": 1.4}, "spread_in_decades": 2.3}, {"celsius": 400, "log10_per_second": {"r²SCAN+rVV10": 1.1, "HSE06-D3(BJ)": 2.2, "rev-vdW-DF2": 0.2, "RPBE": -8.6, "ωB97M-V on a cluster": 1.3}, "spread_in_decades": 2.0}]}, {"of": "From the adsorbed complex over the saddle. The molecule can desorb instead, so this doesn't rank gases by how readily they react.", "rates": [{"celsius": 100, "log10_per_second": {"r²SCAN+rVV10": 1.7, "CCSD(T) on a cluster": null, "HSE06-D3(BJ)": 1.6, "rev-vdW-DF2": 2.6, "RPBE": null, "ωB97M-V on a cluster": 0.5}}, {"celsius": 200, "log10_per_second": {"r²SCAN+rVV10": 4.1, "CCSD(T) on a cluster": null, "HSE06-D3(BJ)": 4.0, "rev-vdW-DF2": 4.8, "RPBE": null, "ωB97M-V on a cluster": 3.1}}, {"celsius": 300, "log10_per_second": {"r²SCAN+rVV10": 5.7, "CCSD(T) on a cluster": null, "HSE06-D3(BJ)": 5.6, "rev-vdW-DF2": 6.2, "RPBE": null, "ωB97M-V on a cluster": 4.8}}, {"celsius": 400, "log10_per_second": {"r²SCAN+rVV10": 6.8, "CCSD(T) on a cluster": null, "HSE06-D3(BJ)": 6.7, "rev-vdW-DF2": 7.2, "RPBE": null, "ωB97M-V on a cluster": 6.1}}]}]}, "notes": ["A separate search over sites and conformers found no product of this equation alone that lies more than 0.05 eV below this path's.", "CCSD(T) on a cluster gave no energy for the arriving gas. Its T₁ diagnostic of 0.036 is too large for one reference to be trusted."], "states": {"about": "All of these are r²SCAN+rVV10's, unless a key names another method. An atom's number is its place in the cell, and a bonded neighbour is any atom within about 1.3 times the sum of the covalent radii, which at a saddle can be a mere contact. Energies count from the surface before the step, with any arriving gas far away. An imaginary wavenumber is from DFT's curvature along a direction that the optimiser's model gave, so its size is a lower limit. Stiff vibrations are the harmonic ones above 1300 cm⁻¹, of the atoms around the reacting bonds alone. Atoms' moments are Hirshfeld's. A slab's gap and edges are those of the whole thin slab at its k-points, surface states and underside included, so they aren't the material's own. Where a molecule has no bound empty level, its LUMO is a state of its box. The dipole is the whole cell's, and is positive where its positive end is on top.", "in_order": [{"state": "the surface before the step", "is": "a minimum", "lengths_Å": {"N134–H137": 1.01}, "stiff_vibrations_per_cm": [1536, 3525, 3624], "bonded_neighbours_Å": {"N134": "H140 1.01, H137 1.01, Si86 1.73", "H137": "N134 1.01"}, "bader_charges_e": {"N134": -1.57, "H137": 0.36}, "gap_eV": {"r²SCAN+rVV10": 3.73, "HSE06-D3(BJ)": 4.21}, "band_edges_from_the_vacuum_eV": {"r²SCAN+rVV10": {"highest_filled": -4.25, "lowest_empty": -0.52}, "HSE06-D3(BJ)": {"highest_filled": -4.84, "lowest_empty": -0.63}}, "dipole_e_Å": 0.76}, {"state": "the arriving gas", "is": "a molecule of VCl₄", "lengths_Å": {"V160–Cl161": 2.13}, "bonded_neighbours_Å": {"V160": "Cl163 2.13, Cl162 2.13, Cl164 2.13, Cl161 2.13", "Cl161": "V160 2.13"}, "bader_charges_e": {"V160": 1.85, "Cl161": -0.46}, "moments_muB": {"molecule": 1.0, "V160": 0.94}, "homo_lumo_gap_eV": {"r²SCAN+rVV10": 0.64, "HSE06-D3(BJ)": 2.49}}, {"state": "the adsorbed complex", "is": "a minimum off the path, the lowest that was found with the gas whole and none of the step's bonds parted, which may lie at another site", "energy_eV": -1.01, "lengths_Å": {"V160–Cl161": 2.18, "V160–N134": 2.21, "V160–H140": 2.55}, "stiff_vibrations_per_cm": [1565, 3309, 3440], "bonded_neighbours_Å": {"N134": "H140 1.02, H137 1.03, Si86 1.80, V160 2.21", "H140": "N134 1.02", "V160": "Cl161 2.18, Cl163 2.18, Cl164 2.20, Cl162 2.21, N134 2.21", "Cl161": "V160 2.18"}, "bader_charges_e": {"N134": -1.52, "H140": 0.38, "V160": 1.9, "Cl161": -0.5, "sum over the atoms from the gas": -0.19}, "moments_muB": {"cell": 1.0, "V160": 1.0}, "gap_eV": {"r²SCAN+rVV10": 0.05, "HSE06-D3(BJ)": 1.13}, "dipole_e_Å": -0.31}, {"state": "the path's start", "is": "a minimum", "energy_eV": -0.97, "lengths_Å": {"V160–N134": 2.04, "N134–H137": 1.02, "V160–Cl161": 2.29, "H137–Cl161": 2.39}}, {"state": "the saddle", "is": "a saddle", "energy_eV": 0.01, "lengths_Å": {"V160–N134": 1.84, "N134–H137": 1.54, "V160–Cl161": 2.84, "H137–Cl161": 1.41}, "angles_deg": {"H137–N134–V160": 80, "Cl161–V160–N134": 73}, "imaginary_wavenumber_per_cm": 257, "stiff_vibrations_per_cm": [1416, 2847], "bonded_neighbours_Å": {"N134": "H140 1.06, Si86 1.79, V160 1.84", "H137": "Cl161 1.41", "V160": "N134 1.84, Cl162 2.17, Cl164 2.18, Cl163 2.19, Cl161 2.84", "Cl161": "H137 1.41, V160 2.84"}, "bader_charges_e": {"N134": -1.59, "H137": 0.39, "V160": 1.88, "Cl161": -0.49}, "moments_muB": {"cell": 1.0, "V160": 1.01}, "gap_eV": {"r²SCAN+rVV10": 0.34, "HSE06-D3(BJ)": 1.33}, "dipole_e_Å": -0.16}, {"state": "the path's end", "is": "a minimum", "energy_eV": -1.11, "lengths_Å": {"V160–N134": 1.78, "N134–H137": 4.66, "V160–Cl161": 4.69, "H137–Cl161": 1.87}, "stiff_vibrations_per_cm": [2271, 2837], "bonded_neighbours_Å": {"N134": "H140 1.05, Si86 1.75, V160 1.78", "H137": "N153 1.09", "V160": "N134 1.78, Cl162 2.16, Cl163 2.17, Cl164 2.18", "Cl161": "none"}, "bader_charges_e": {"N134": -1.6, "H137": 0.5, "V160": 1.87, "Cl161": -0.77}, "moments_muB": {"cell": 1.0, "V160": 0.99}, "gap_eV": {"r²SCAN+rVV10": 0.89, "HSE06-D3(BJ)": 1.98}, "dipole_e_Å": -0.68, "other_bonds_since_the_reactants": "H137–N153 formed"}, {"state": "the surface after the step", "is": "a minimum", "lengths_Å": {"V160–N134": 1.76}, "stiff_vibrations_per_cm": [2603], "bonded_neighbours_Å": {"N134": "H140 1.07, V160 1.76, Si86 1.76", "V160": "N134 1.76, Cl162 2.17, Cl163 2.19, Cl164 2.19"}, "bader_charges_e": {"N134": -1.58, "V160": 1.86}, "moments_muB": {"cell": 1.0, "V160": 1.0}, "gap_eV": {"r²SCAN+rVV10": 0.69, "HSE06-D3(BJ)": 1.73}, "band_edges_from_the_vacuum_eV": {"r²SCAN+rVV10": {"highest_filled": -5.25, "lowest_empty": -4.56}, "HSE06-D3(BJ)": {"highest_filled": -5.82, "lowest_empty": -4.09}}, "dipole_e_Å": -0.07}, {"state": "the leaving gas", "is": "a molecule of HCl", "lengths_Å": {"H137–Cl161": 1.28}, "stiff_vibrations_per_cm": [2972], "bonded_neighbours_Å": {"H137": "Cl161 1.28", "Cl161": "H137 1.28"}, "bader_charges_e": {"H137": 0.29, "Cl161": -0.29}, "homo_lumo_gap_eV": {"r²SCAN+rVV10": 7.77, "HSE06-D3(BJ)": 8.29}}]}, "structures": {"about": "Positions in Å of the reacting groups and the atoms that hold them, with the vacuum along +z. The slab is periodic in its plane, so two bonded atoms may be printed a cell apart. The minima and saddles are r²SCAN+rVV10's.", "the path's start": "Si86 1.53 9.85 12.98; N134 2.06 8.85 14.40; H137 3.06 8.66 14.22; H140 1.64 7.92 14.23; N153 6.80 8.97 14.46; V160 2.09 9.11 16.42; Cl161 4.24 8.35 16.27; Cl162 1.46 7.35 17.50; Cl163 2.80 10.97 17.33; Cl164 -0.01 9.96 16.35", "the saddle": "Si86 1.52 9.85 13.00; N134 1.82 8.85 14.46; H137 3.21 8.40 14.94; H140 1.63 7.86 14.14; N153 6.80 8.95 14.45; V160 1.63 9.13 16.27; Cl161 4.15 7.88 15.86; Cl162 1.22 7.38 17.49; Cl163 2.86 10.72 17.13; Cl164 -0.28 10.15 16.48", "the path's end": "Si86 1.52 9.83 12.99; N134 1.93 8.82 14.36; H137 6.52 8.27 15.02; H140 1.81 7.82 14.05; N153 6.79 9.17 14.46; V160 2.09 8.93 16.13; Cl161 6.28 6.81 16.16; Cl162 2.14 6.95 16.99; Cl163 3.90 10.02 16.65; Cl164 0.29 9.99 16.77"}, "notes_on_the_results": {"doubts": ["Off the path, the search met a minimum at -1.43 eV in r²SCAN+rVV10, in which bonds have already changed (N134–H137 parted). So there may be an easier way, and no value counts from it.", "By the path's end, H137–N153 formed too. The equation doesn't show that, and the energies include it.", "Another proposed path, which might be lower, came to nothing in DFT. It reacted in another way first."]}, "run_times": ["search for the step's paths with the learned potential PET-MAD and D3(BJ) (164 atoms): 11,967 s on 16 vCPUs (AMD EPYC).", "first guesses at the step's saddles with the learned potential PET-MAD and D3(BJ) (164 atoms): 898 s on 16 vCPUs (AMD EPYC).", "searches for saddles and their ends with a learned potential, and not DFT, 3 runs (164 atoms): 23 to 503 s each on one shared H100.", "turning groups about their bonds, with no energies: 3 s on 4 vCPUs (AMD EPYC).", "relaxations with a learned potential, and not DFT, 2 runs (162 to 164 atoms): 34 to 37 s each on one shared H100.", "checks of the proposed structures with the learned potential PET-MAD and D3(BJ), 2 runs (164 atoms): 57 to 485 s each on 8 vCPUs (AMD EPYC, Intel Xeon).", "r²SCAN+rVV10 relaxation in our DFT code, with the learned potential PET-MAD choosing the steps, 11 runs (159 to 164 atoms): 33 to 678 s each on 16 vCPUs (AMD EPYC, Intel Xeon).", "r²SCAN+rVV10 single point in our DFT code, with a search for lower electronic states, 14 runs (159 to 164 atoms): 46 to 603 s each on 16 vCPUs (AMD EPYC, Intel Xeon, Intel Xeon 6975P-C).", "r²SCAN+rVV10 relaxation of a molecule in our DFT code, with the learned potential PET-MAD choosing the steps, 2 runs (2 to 5 atoms): 14 to 114 s each on 8 vCPUs (AMD EPYC).", "r²SCAN+rVV10 single point of a molecule in our DFT code, with a search for lower electronic states, 2 runs (2 to 5 atoms): 19 to 101 s each on 8 vCPUs (AMD EPYC 9755, Intel Xeon).", "r²SCAN+rVV10 search for saddles and their ends in our DFT code, with the learned potential PET-MAD choosing the steps (164 atoms): 17,992 s on 16 vCPUs (Intel Xeon).", "search for the lowest product with the learned potential PET-MAD and D3(BJ) (164 atoms): 721 s on 16 vCPUs (AMD EPYC).", "rev-vdW-DF2 single point of a molecule in our DFT code, with a search for lower electronic states, 2 runs (2 to 5 atoms): 17 to 82 s each on 8 vCPUs (AMD EPYC, AMD EPYC 9755).", "RPBE single point of a molecule in our DFT code, with a search for lower electronic states, 2 runs (2 to 5 atoms): 11 to 36 s each on 8 vCPUs (AMD EPYC, AMD EPYC 9755).", "HSE06-D3(BJ) single point of a molecule in our DFT code, with a search for lower electronic states (5 atoms): 14 s on one H100.", "HSE06-D3(BJ) single point of a molecule in our DFT code, with a search for lower electronic states (2 atoms): 18 s on 8 vCPUs (AMD EPYC).", "rev-vdW-DF2 single point in our DFT code, with a search for lower electronic states (159 atoms): 39 s on 16 vCPUs (AMD EPYC).", "RPBE single point in our DFT code, with a search for lower electronic states (159 atoms): 32 s on 16 vCPUs (Intel Xeon).", "HSE06-D3(BJ) single point in our DFT code, with a search for lower electronic states (159 atoms): 13 s on one H200.", "rev-vdW-DF2 single points on 4 structures in our DFT code, with a search for lower electronic states (164 atoms): 465 s on 16 vCPUs (Intel Xeon).", "RPBE single points on 4 structures in our DFT code, with a search for lower electronic states (164 atoms): 192 s on 16 vCPUs (AMD EPYC).", "HSE06-D3(BJ) single points on 4 structures in our DFT code, with a search for lower electronic states (164 atoms): 72 s on one H100.", "r²SCAN+rVV10 force constants by finite differences in our DFT code, 5 runs (159 to 164 atoms): 188 to 2,147 s each on 16 vCPUs (AMD EPYC, Intel Xeon).", "r²SCAN+rVV10 force constants by finite differences in our DFT code, 2 runs (2 to 5 atoms): 32 to 317 s each on 8 vCPUs (AMD EPYC, AMD EPYC 9755).", "single points of a molecule or a capped cluster in HSE06-D3(BJ), ωB97M-V, r²SCAN+rVV10, in a triple-zeta basis, in our DFT code, 7 runs (2 to 19 atoms): 6 to 346 s each on 8 vCPUs (Intel Xeon).", "CCSD(T) of a molecule or a capped cluster in a triple-zeta basis, with MP2 in a quadruple-zeta one, in our DFT code, 2 runs (2 to 14 atoms): 5 to 100 s each on 8 vCPUs (AMD EPYC 9755, Intel Xeon).", "CCSD(T) of a molecule or a capped cluster in a triple-zeta basis, with MP2 in a quadruple-zeta one, in our DFT code, 2 runs (5 to 17 atoms): 715 to 1,536 s each on 16 vCPUs (Intel Xeon).", "CCSD(T) of a molecule or a capped cluster in a triple-zeta basis, with MP2 in a quadruple-zeta one, in our DFT code, 3 runs (19 atoms): 1,471 to 2,056 s each on 32 vCPUs (AMD EPYC)."]}